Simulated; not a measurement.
{"formula": "MnNb2O6", "space_group": "Pbcn", "property": "relaxed structure and ground state", "method": {"name": "r²SCAN+D4", "program": "dft", "in_general": "The crystal is relaxed with density functional theory in a plane-wave PAW code, using r²SCAN+D4, with spin. That is r²SCAN, a meta-GGA functional, with the D4 correction for dispersion forces. DFT starts from a learned potential's guess (PET-MAD or PET-OMat) where that lies near the starting structure, and from the starting structure too where the guess goes far. A few collinear magnetic orders are tried wherever a moment survives, and the relaxation keeps the starting symmetry unless such an order lowers it. All this is at 0 K, for perfectly ordered crystals, without zero-point energy, spin–orbit coupling or a Hubbard U. D4 adds an attraction between pairs of atoms, whose strength goes by their elements, their numbers of neighbours and their estimated charges, and a term for triples. For many elements the pairs' strength can change abruptly with the number of neighbours, which put steps of up to 40 meV per atom in the energies of their measured crystals as we scaled the cells. Such steps turned up with Be, Na, Mg, K, Ca, Cr, Mn, Fe, Co, Ni, Rb, Sr, Tc, Ru, Pd, In, Sn, Cs, Ba, Eu, Re, Os, Tl and Pb, though seldom with some of them. Smaller ones, of up to about 7 meV per atom, also turned up with some of the other elements, most often Mo and W."}, "notes": ["The dispersion term of r²SCAN+D4 can change abruptly with an atom's number of neighbours. As we scaled measured crystals' cells, this put steps of up to 36 meV per atom in the energies of some with Mn. We didn't check this crystal or its elements' references for such a step. One could make its cell and energy wrong."], "caution": "Some of these results are doubtful; see the notes after them.", "values": {"volume_Å3_per_atom": 11.6, "density_g_per_cm3": 5.36, "formation_energy_eV_per_atom": -2.808, "band_gap_eV": 2.05, "least_direct_gap_eV": 2.07, "magnetic_order": "antiferromagnetic", "net_spin_moment_μB_per_formula_unit": 0.0, "largest_atomic_spin_moment_μB": 4.1}, "structure": {"cell": {"a": 14.365, "b": 5.747, "c": 5.059}, "sites": [["Mn", "4c", 0, 0.1755, 0.25], ["Nb", "8d", 0.1615, 0.3178, 0.7567], ["O", "8d", 0.0809, 0.1157, 0.9075], ["O", "8d", 0.0974, 0.3989, 0.4365], ["O", "8d", 0.2443, 0.3743, 0.0849]], "relaxed_in": "r²SCAN+D4", "starting_structure": "a measured one from the Crystallography Open Database", "before_relaxation": {"space_group": "Pbcn", "cell": {"a": 14.424, "b": 5.761, "c": 5.084}, "sites": [["Mn", "4c", 0, 0.1903, 0.25], ["Nb", "8d", 0.1616, 0.3206, 0.7478], ["O", "8d", 0.0846, 0.1178, 0.9014], ["O", "8d", 0.0973, 0.3976, 0.4363], ["O", "8d", 0.2445, 0.3752, 0.0819]]}}, "measured": ["Measured at an unlisted temperature: a = 14.424 Å, b = 5.761 Å and c = 5.084 Å (Weitzel, Zeitschrift für Kristallographie 144, 238, 1976; COD 8103682). The relaxed volume is 1.1% smaller. In the measured cell, the relaxed fractional coordinates put every atom within 0.09 Å of its measured place."], "notes_on_the_results": {"notes": ["Relaxed MnNb₂O₆: space group Pbcn, 36 atoms in the primitive cell, 11.60 Å³ per atom, 5.36 g/cm³", "Neighbours: Mn has 6 O (2 at 2.11, 2 at 2.12 and 2 at 2.19 Å) [MnO₆ octahedron, angles 80 to 105°]. Nb has 6 O at 1.81 to 2.30 Å [NbO₆ octahedron, uneven bonds, angles 75 to 106°]. O1 has 1 Nb at 1.81 Å and 2 Mn at 2.11 and 2.19 Å. O2 has 2 Nb at 1.92 and 2.08 Å and 1 Mn at 2.12 Å. O3 has 3 Nb (1 at 1.95, 1 at 2.07 and 1 at 2.30 Å). The shortest Mn–Mn distance is 3.24 Å, Nb–Nb 3.28 Å and Mn–Nb 3.50 Å.", "Formation energy: −2.808 eV per atom, from antiferromagnetic δ-Mn (space group Im-3m, not its usual form), bcc Nb (space group Im-3m) and O₂ molecules.", "Magnetism: antiferromagnetic, with no net moment. Spins are opposed in all of the Mn–Mn pairs at 3.24 Å and in all at 4.51 Å. The spins form alternating (101) layers, 2.4 Å apart. The moments within atomic spheres, whose radii are about 0.4 of each atom's shortest bond and so grow with it, are Mn ±4.10 μB.", "This is the lowest state found from 11 collinear starts. On the structure relaxed from parallel spins, rougher runs with fewer k-points give the states these energies in meV per Mn, by the share of Mn–Mn pairs that are opposed: half at 3.24 Å, half at 4.51 Å, none at 5.75 Å and half at 7.66 Å, −3.3; this order (all at 3.24 Å, all at 4.51 Å, none at 5.75 Å and none at 7.66 Å), −3.1; half at 3.24 Å, half at 4.51 Å, all at 5.75 Å and half at 7.66 Å, −3.1; all at 3.24 Å, all at 4.51 Å, none at 5.75 Å and half at 7.66 Å, −3.0; parallel, 0. With the full k-points, and relaxed only where that promised a gain, this state lies 3.1 meV per Mn below parallel spins. This order promised next to none, so its structure is the one to which the parallel start relaxed. The order that is lowest in the list has no final run to set against this one, so the pattern of the opposed spins is in doubt. The list leaves out further states, from −2.7 up.", "Band gap (r²SCAN+D4): 2.05 eV, indirect, from the zone-boundary point k = (0.5, 0, 0.5) to Γ. The least direct gap is 2.07 eV, at a point near k = (0, 0, 0.36). Here k is in the reciprocal axes of the conventional cell."], "on_the_method": {"caveats": ["This order promised next to none, so its structure is the one to which the parallel start relaxed. The order that is lowest in the list has no final run to set against this one, so the pattern of the opposed spins is in doubt."]}}, "run_times": {"this_calculation": ["The learned potential PET-OMat, first guess at the structure, which DFT may not use (36 atoms): 9 s on 4 vCPUs (AMD EPYC).", "r²SCAN+D4 single point, 6 runs (36 atoms, spin-polarised): from 17 s (16 k-points, light settings) to 38 s (18 k-points, light settings) on 4 vCPUs, summing to 2.5 min.", "r²SCAN+D4 single point, 11 runs (spin-polarised): from 6 s (36 atoms, 18 k-points, light settings) to 64 s (72 atoms, 12 k-points, light settings) on 16 vCPUs, summing to 5.1 min.", "r²SCAN+D4 relaxation (36 atoms, 24 k-points, spin-polarised, 7 steps): 31 s on 16 vCPUs (AMD EPYC).", "r²SCAN+D4 single point with band energies, 2 runs (36 atoms, 100 k-points, spin-polarised): 46 s (bands at 20 k-points) and 1.9 min (bands at 48 k-points) on 16 vCPUs (AMD EPYC).", "Together these used 2.4 vCPU-hours."]}}